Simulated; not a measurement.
{"formula": "TiNi3Zn2", "space_group": "P4/mmm", "property": "relaxed structure and formation energy", "method": {"name": "r²SCAN", "program": "dft", "known_error": "On alloys and other crystals with few anions or none in our tests, it missed measured formation enthalpies by 0.05 eV per atom and volumes by 1.5% on average. Its competing phases and elements may have used any of our builds. Put on one zero, their energies agreed within 0.13 meV per atom in nine of ten, but about one magnetic run in fifty ended in another state."}, "notes": ["A learned potential took the relaxation's first steps, and DFT finished it. No distortion of lower symmetry was looked for, except any that an order of spins or orbitals brings, so the crystal may be unstable against one.", "The hull is built from a list of measured and predicted phases of these elements, in the same method. Most of those were relaxed by a learned potential and then loosely by DFT, which in a few left the potential's cell as it was.", "In our tests the cohesive energies of 22 transition metals missed by 0.4 eV per atom on average, and a compound carries its elements' errors in proportion.", "The states at the Fermi level are averaged over about 0.1 eV.", "A label such as Ni1 counts that element's sites, in the structure's order.", "The formation energy is relative to ω-Ti (lower in r²SCAN than its usual form), ferromagnetic fcc Ni and hcp Zn."], "caution": "Some of these results are doubtful; see the notes after them.", "structure": {"cell": {"a": 2.73, "c": 9.737}, "sites": [["Ti", "1a", 0, 0, 0], ["Ni", "1d", 0.5, 0.5, 0.5], ["Ni", "2h", 0.5, 0.5, 0.1785], ["Zn", "2g", 0, 0, 0.3401]], "relaxed_in": "r²SCAN", "before_relaxation": {"source": "a calculated one from the Alexandria database", "space_group": "P4/mmm", "cell": {"a": 2.769, "c": 9.852}, "sites": [["Ti", "1a", 0, 0, 0], ["Ni", "1d", 0.5, 0.5, 0.5], ["Ni", "2h", 0.5, 0.5, 0.1726], ["Zn", "2g", 0, 0, 0.3375]]}}, "values": {"formation_energy_eV_per_atom": -0.298, "energy_above_hull_meV_per_atom": 62, "cohesive_energy_eV_per_atom": 3.9, "band_gap_eV": 0.0, "states_at_fermi_level_per_eV_per_atom": 0.46, "unenhanced_sommerfeld_coefficient_mJ_per_K2_per_mol_of_atoms": 1.09, "density_g_per_cm3": 8.11, "volume_Å3_per_atom": 12.1, "magnetic_order": "ferromagnetic", "kind_of_order_is_decided_in_this_method": false, "net_moment_μB_per_formula_unit": 0.55, "dimensions_of_bonding": 3, "is_polar": false, "nearest_neighbours_Å": {"Ni–Zn": 2.48, "Ti–Ni": 2.6}, "neighbours": {"Ti": "8 Ni at 2.60 Å and 4 Ti at 2.73 Å [cuboctahedron]", "Ni1": "8 Zn at 2.48 Å and 4 Ni at 2.73 Å", "Ni2": "4 Zn at 2.49 Å, 4 Ti at 2.60 Å and 4 Ni at 2.73 Å", "Zn": "8 Ni (4 at 2.48 and 4 at 2.49 Å) and 4 Zn at 2.73 Å"}, "shortest_distances_of_other_pairs_Å": {"Ti–Zn": 3.31}, "lowest_mixture_of_other_formulas": [{"formula": "TiNi3", "space_group": "P6_3/mmc", "share_of_atoms": 0.357, "formation_energy_eV_per_atom": -0.465, "structure_is_from": "the Materials Project"}, {"formula": "Ni16Zn53", "space_group": "Cmce", "share_of_atoms": 0.333, "formation_energy_eV_per_atom": -0.201, "structure_is_from": "the Materials Project"}, {"formula": "TiNi2Zn", "space_group": "Fm-3m", "share_of_atoms": 0.309, "formation_energy_eV_per_atom": -0.41, "structure_is_from": "the Materials Project"}], "energy_above_that_mixture_meV_per_atom": 62}, "notes_on_the_results": {"notes": ["Another state ties with parallel spins, which are shown by convention.", "Another structure of this formula, one from Alexandria in space group P-3m1, lies 46 meV per atom below the crystal. That structure has a formation energy of −0.344 eV per atom and 12.1 Å³ per atom, and is listed with 12 atoms in its primitive cell. On its own mesh of k-points, that structure's gap is zero in r²SCAN.", "The magnetic order is undecided, since the lowest states are too close to rank with confidence. DFT often gives a metal weak moments that the real one lacks, so this one's may not be real."]}, "run_times": {"relaxation_and_ground_state": ["The learned potential PET-OMat, first guess at the structure, which DFT may not use (6 atoms): 9 s on 4 vCPUs (AMD EPYC).", "r²SCAN single point, 10 runs: from 5 s (6 atoms, 486 k-points, light settings) to 22 s (12 atoms, 256 k-points, spin-polarised, light settings) on 4 vCPUs (AMD EPYC), summing to 2.0 min.", "r²SCAN single point, 2 runs (spin-polarised): 13 s (12 atoms, 648 k-points) and 21 s (24 atoms, 128 k-points, light settings) on 16 vCPUs (AMD EPYC).", "r²SCAN relaxation (6 atoms, 484 k-points, spin-polarised, 6 steps): 16 s on 4 vCPUs (AMD EPYC).", "r²SCAN relaxation (6 atoms, 1,176 k-points, spin-polarised, 5 steps): 10 s on 16 vCPUs (AMD EPYC).", "r²SCAN single point, 2 runs (12 atoms, spin-polarised, light settings): 39 s (243 k-points) and 51 s (256 k-points) on 4 vCPUs (AMD EPYC).", "r²SCAN single point with band energies (6 atoms, 1,296 k-points, bands at 288 k-points, spin-polarised): 9 s on 16 vCPUs (AMD EPYC).", "Together these used 30 vCPU-minutes."]}}